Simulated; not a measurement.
{"formula": "La2Ru2Si2C", "space_group": "C2/m", "property": "orbital make-up of the electronic states", "method": {"name": "r²SCAN, with Löwdin's projections of the states", "program": "our DFT code", "known_error": "In our tests on 61 crystals, our DFT code and VASP agreed within 0.05 eV on a centre and 1 point on a share nine times in ten, but another choice of orbitals often changes a share by 10 to 60% of itself, and typically moves a centre by 0.1 eV, or by 0.3 for an early metal's d and 0.7 for a metal's p."}, "notes": ["Our DFT code projects the states on free atoms' orbitals, made orthogonal by Löwdin's method, and our own script averages over energy, so counts and shares are approximate.", "A shell's centre is the mean energy of the middle 80% of its filled states, over all its element's atoms, and its marks are the means around their 10% and 90% points. Its count includes its share of the bonds, so a formally empty shell has one too.", "Energies are from the Fermi level, and states are counted down to −12 eV, or −17 for La 5d, Si 3p and C 2p. A shell may have gaps between its marks, so its centre is a mean and needn't be a level. Weight in a distant band can pull a mark far out, and the centre too.", "Densities of states are of both spins, and are converged to about 5%, except beside narrow peaks and in dips. Those at the Fermi level are averaged over about 0.1 eV, so beside a steep edge they take in its tail.", "The rest of the states lies in shells that aren't named, such as most elements' outer s, or in no orbital, as between the atoms. Most metals' empty p shells aren't projected on, so their neighbours' counts and shares take in part of that weight.", "The d shell of La is wide enough to take in part of the neighbours' states, so its weight in the filled states and at the Fermi level can be too high.", "The f shell of La is empty in the free atom, so its count is mixed in from other states, and its weight in the filled states and at the Fermi level depends much on the projection."], "values": {"filled_shells": {"La 5d": {"electrons_per_atom": 2.1, "centre_eV": -2.56, "lower_mark_eV": null, "upper_mark_eV": -0.3}, "La 4f": {"electrons_per_atom": 0.2, "centre_eV": -2.07, "lower_mark_eV": -5.8, "upper_mark_eV": -0.2}, "Ru 4d": {"electrons_per_atom": 7.3, "centre_eV": -3.11, "lower_mark_eV": -5.7, "upper_mark_eV": -1.0}, "Si 3p": {"electrons_per_atom": 2.7, "centre_eV": -2.96, "lower_mark_eV": -4.8, "upper_mark_eV": -1.0}, "C 2p": {"electrons_per_atom": 3.0, "centre_eV": -4.09, "lower_mark_eV": -5.2, "upper_mark_eV": -1.6}}, "states_at_the_fermi_level_per_eV_per_atom": 0.38, "mean_states_per_eV_per_atom_in_ranges_from_the_fermi_level": {"−1.5 to 0 eV": 0.56, "−0.3 to 0 eV": 0.53, "0 to 0.3 eV": 0.33, "0 to 1.5 eV": 0.53}, "shares_at_the_fermi_level_percent": {"La 5d": 34, "Ru 4d": 30, "Si 3p": 18, "La 4f": 5, "C 2p": 5, "the rest": 8}, "states_at_the_fermi_level_per_eV_per_atom_of_its_element": {"La 5d": 0.46, "La 4f": 0.064, "Ru 4d": 0.4, "Si 3p": 0.24, "C 2p": 0.12}}, "structure": {"cell": {"a": 11.339, "b": 4.126, "c": 7.194, "beta": 126.85}, "sites": [["La", "4i", 0.4414, 0, 0.6942], ["Ru", "4i", 0.1936, 0, 0.0844], ["Si", "4i", 0.1839, 0, 0.7424], ["C", "2a", 0, 0, 0]], "relaxed_in": "r²SCAN", "starting_structure": "a calculated one, made by putting other elements into a structure from the Materials Project or the Crystallography Open Database and relaxing it with the learned potential PET-OMat"}, "ground_state": {"method": "r²SCAN", "program": "our DFT code", "energy_above_hull_meV_per_atom": 0, "magnetic_order": "none"}, "notes_on_the_results": {"notes": ["Part of La 5d lies far down, among the s bands, which pull its lower mark down to −7.7 eV, so that isn't given as a value.", "Within 1.5 eV of the Fermi level the density of states, per eV and atom and averaged over about 0.1 eV, is highest (0.77) at the upper end of that range. Within 1.5 eV of the Fermi level it is lowest (0.32) at +0.10 eV."]}, "run_times": {"this_property": ["Our DFT code, r²SCAN single point with density of states (7 atoms, 10×10×10 k-mesh, 18×18×18 k-mesh for the density of states): 60 s on 16 vCPUs (AMD EPYC)."]}}